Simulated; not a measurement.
{"formula": "Y5Ni2Pd", "space_group": "I4/mcm", "property": "orbital make-up of the electronic states", "method": {"name": "r²SCAN, with Löwdin's projections of the states", "program": "our DFT code", "known_error": "In our tests on 61 crystals, our DFT code and VASP agreed within 0.05 eV on a centre and 1 point on a share nine times in ten, but another choice of orbitals often changes a share by 10 to 60% of itself, and typically moves a centre by 0.1 eV, or by 0.3 for an early metal's d and 0.7 for a metal's p."}, "notes": ["Our DFT code projects the states on free atoms' orbitals, made orthogonal by Löwdin's method, and our own script averages over energy, so counts and shares are approximate.", "A shell's centre is the mean energy of the middle 80% of its filled states, over all its element's atoms, and its marks are the means around their 10% and 90% points. Its count includes its share of the bonds, so a formally empty shell has one too.", "Energies are from the Fermi level, and states are counted down to −12 eV, or −17 for Y 4d. A shell may have gaps between its marks, so its centre is a mean and needn't be a level. Weight in a distant band can pull a mark far out, and the centre too.", "Densities of states are of both spins, and are converged to about 5%, except beside narrow peaks and in dips. Those at the Fermi level are averaged over about 0.1 eV, so beside a steep edge they take in its tail.", "The rest of the states lies in shells that aren't named, such as most elements' outer s, or in no orbital, as between the atoms. Most metals' empty p shells aren't projected on, so their neighbours' counts and shares take in part of that weight.", "The d shell of Y is wide enough to take in part of the neighbours' states, so its weight in the filled states and at the Fermi level can be too high."], "caution": "The crystal's structure or ground state is in some doubt; see the notes after the results.", "structure": {"cell": {"a": 7.474, "c": 13.335}, "sites": [["Y", "4c", 0, 0, 0], ["Y", "16l", 0.1653, 0.6653, 0.1395], ["Ni", "8h", 0.376, 0.876, 0], ["Pd", "4a", 0, 0, 0.25]], "relaxed_in": "r²SCAN", "starting_structure": "a calculated one from the Alexandria database"}, "values": {"filled_shells": {"Y 4d": {"electrons_per_atom": 2.1, "centre_eV": -1.82, "lower_mark_eV": -3.5, "upper_mark_eV": -0.2}, "Ni 3d": {"electrons_per_atom": 8.9, "centre_eV": -2.09, "lower_mark_eV": -2.7, "upper_mark_eV": -1.4}, "Pd 4d": {"electrons_per_atom": 9.3, "centre_eV": -3.27, "lower_mark_eV": -3.5, "upper_mark_eV": -2.6}}, "states_at_the_fermi_level_per_eV_per_atom": 0.9, "mean_states_per_eV_per_atom_in_ranges_from_the_fermi_level": {"−1.5 to 0 eV": 0.65, "−0.3 to 0 eV": 0.82, "0 to 0.3 eV": 1.17, "0 to 1.5 eV": 1.3}, "shares_at_the_fermi_level_percent": {"Y 4d": 74, "Ni 3d": 8, "Pd 4d": 2, "the rest": 16}, "states_at_the_fermi_level_per_eV_per_atom_of_its_element": {"Y 4d": 1.07, "Ni 3d": 0.28, "Pd 4d": 0.18}}, "ground_state": {"method": "r²SCAN", "program": "our DFT code", "energy_above_hull_meV_per_atom": 29, "magnetic_order": "ferromagnetic", "kind_of_order_is_decided_in_this_method": false}, "notes_on_the_results": {"notes": ["Within 1.5 eV of the Fermi level the density of states, per eV and atom and averaged over about 0.1 eV, is highest (1.60) at +0.60 eV. Within 1.5 eV of the Fermi level it is lowest (0.48) at −1.30 eV.", "The remaining notes are on the crystal's structure and ground state.", "DFT often gives a metal weak moments that the real one lacks, so this one's may not be real."]}, "run_times": {"this_property": ["Our DFT code, r²SCAN single point with density of states (16 atoms, 6×6×6 k-mesh, 10×10×10 k-mesh for the density of states, spin-polarised): 9.0 min on 16 vCPUs (AMD EPYC)."]}}